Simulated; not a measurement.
{"formula": "NaPu2Cl6", "space_group": "P4_2/mnm", "property": "relaxed structure and formation energy", "method": {"name": "r²SCAN+rVV10", "program": "dft", "known_error": "On compounds of Pa to Cm in our tests, with or without rVV10, it missed over 50 measured formation enthalpies by 0.07 to 0.08 eV per atom and 147 volumes by 2.2% on average."}, "notes": ["A learned potential took the relaxation's first steps, and DFT finished it. No distortion of lower symmetry was looked for, except any that an order of spins or orbitals brings, so the crystal may be unstable against one.", "The values with spin–orbit coupling rest on a further run, with no atom moved and the spins started along c. All the others leave it out. With Pa to Cm we haven't tested the coupling's effect on the formation energy against measurement, and it can differ much between functionals and between programs.", "The hull is built from a list of measured and predicted phases of these elements, in the same method. Most of those were relaxed by a learned potential and then loosely by DFT, which in a few left the potential's cell as it was.", "In our tests the cohesive energies of Th to Cm missed by up to 1 eV per atom.", "The density takes Pu's mass number as 244.", "A label such as Cl1 counts that element's sites, in the structure's order.", "The formation energy is relative to bcc Na, distorted δ-Pu (not its usual form, antiferromagnetic in r²SCAN+rVV10, unlike the real metal) and Cl₂ molecules.", "A partly filled 5f shell has several states in r²SCAN, and a calculation can end in one that is up to 0.1 eV per atom above the lowest, with another gap and another ranking of the magnetic orders. In our tests, r²SCAN put plutonium's dihalides, Pu₂Cl₅ and Pu₂Br₅ 50 to 150 meV per atom below mixtures of the metal and the trihalide. That is doubtful, since a study of the phase diagram of Pu and PuCl₃ found no lower chloride (Los Alamos report LADC-5728).", "The moments on plutonium are the spins alone, without the orbital moment, which opposes the spin and is usually as large or larger. The real moments on plutonium, and their order, may be quite different, or they may vanish. With five 5f electrons plutonium's real moment is about 1 μB at most, and with six it is zero, so a larger spin here doesn't mean a larger real moment.", "Plutonium has no stable isotope, so this crystal is radioactive.", "Its two gaps alone don't show whether spin–orbit coupling has inverted the bands.", "r²SCAN+rVV10 can choose the wrong magnetic order, or give one to a crystal that really has none."], "values": {"formation_energy_eV_per_atom": -2.35, "energy_above_hull_meV_per_atom": 99, "cohesive_energy_eV_per_atom": 4.17, "band_gap_eV": 0.12, "gap_is_direct": false, "least_direct_gap_eV": 0.14, "density_g_per_cm3": 4.49, "volume_Å3_per_atom": 29.72, "magnetic_order": "ferromagnetic", "kind_of_order_is_decided_in_this_method": true, "net_moment_μB_per_formula_unit": 11.0, "formation_energy_with_spin_orbit_eV_per_atom": -2.296, "band_gap_with_spin_orbit_eV": 0.19, "dimensions_of_bonding": 3, "is_polar": false, "nearest_neighbours_Å": {"Na–Cl": 2.76, "Pu–Cl": 2.77}, "neighbours": {"Na": "6 Cl (2 at 2.76 and 4 at 2.78 Å) [NaCl₆ octahedron, angles 81 to 99°]", "Pu": "6 Cl (2 at 2.77, 2 at 2.79 and 2 at 2.81 Å) [PuCl₆ octahedron, angles 79 to 100°]", "Cl1": "1 Na at 2.76 Å and 2 Pu at 2.79 Å", "Cl2": "2 Pu at 2.77 and 2.81 Å and 1 Na at 2.78 Å"}, "lowest_mixture_of_other_formulas": [{"formula": "Pu2Cl5", "space_group": "C2/c", "share_of_atoms": 0.778, "formation_energy_eV_per_atom": -2.505, "structure_is_from": "OQMD"}, {"formula": "NaCl", "space_group": "Fm-3m", "share_of_atoms": 0.222, "formation_energy_eV_per_atom": -2.147, "structure_is_from": "the Materials Project"}], "energy_above_that_mixture_meV_per_atom": 75}, "structure": {"cell": {"a": 6.461, "c": 12.815}, "sites": [["Na", "2a", 0, 0, 0], ["Pu", "4e", 0, 0, 0.3344], ["Cl", "4f", 0.3021, 0.3021, 0], ["Cl", "8j", 0.3036, 0.3036, 0.3347]], "relaxed_in": "r²SCAN+rVV10", "before_relaxation": {"source": "a calculated one from the Alexandria database", "space_group": "P4_2/mnm", "cell": {"a": 6.59, "c": 12.78}, "sites": [["Na", "2a", 0, 0, 0], ["Pu", "4e", 0, 0, 0.3334], ["Cl", "4f", 0.3067, 0.3067, 0], ["Cl", "8j", 0.3002, 0.3002, 0.33]]}}, "notes_on_the_results": {"notes": ["Through its 6 Cl, Na shares edges with 2 Pu, and corners with 8 Pu. Through its 6 Cl, Pu shares edges with 1 Na and 1 Pu, and corners with 4 Na and 4 Pu (Pu–Cl–Pu 130°).", "The crystal lies 99 meV per atom above another structure of this formula, one from our own calculations in space group P-3. That structure has a formation energy of −2.449 eV per atom and 23.4 Å³ per atom, and is listed with 9 atoms in its primitive cell. On its own mesh of k-points, that structure's gap is zero in r²SCAN+rVV10 (a full calculation may find another magnetic order, and a gap that differs by about 1 eV).", "The band gap is indirect, from M to Γ. Both edges of the gap belong to the majority spin. The least direct gap within one spin lies at a point near k = (0.26, 0.26, 0). r²SCAN puts the filled 5f levels of plutonium too high and the empty ones too low, so the real gap may be much wider than r²SCAN's, as it was by 1.5 to 2 eV in our tests of three dioxides. Here k is in the reciprocal axes of the conventional cell."]}, "run_times": {"relaxation_and_ground_state": ["The learned potential PET-OMat, first guess at the structure, which DFT may not use (18 atoms): 14 s on 4 vCPUs (AMD EPYC).", "r²SCAN+rVV10 single point, 4 runs (18 atoms, spin-polarised): from 87 s (16 k-points) to 2.2 min (32 k-points, light settings) on 4 vCPUs (Intel Xeon), summing to 7.7 min.", "r²SCAN+rVV10 single point, 9 runs (spin-polarised): from 41 s (18 atoms, 32 k-points, light settings) to 7.0 min (72 atoms, 8 k-points, light settings) on 16 vCPUs (Intel Xeon), summing to 22 min.", "r²SCAN+rVV10 relaxation, 4 runs (spin-polarised): from 2.7 min (18 atoms, 75 k-points, 6 steps) to 24 min (36 atoms, 36 k-points, 5 steps) on 16 vCPUs, summing to 33 min.", "r²SCAN+rVV10 single point with band energies, 3 runs (18 atoms, spin-polarised): from 69 s (64 k-points, bands at 13 k-points) to 85 s (64 k-points, bands at 45 k-points) on 16 vCPUs (Intel Xeon), summing to 3.8 min.", "r²SCAN+rVV10+SOC single point with band energies, 2 runs (18 atoms, 32 k-points): 5.6 min (bands at 14 k-points) and 11 min (with a search for the band edges over many further k-points) on 16 vCPUs.", "Together these used 21 vCPU-hours."]}}